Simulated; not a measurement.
{"what": "the Si 2p and O 1s XPS lines at a defect", "defect": "a dangling bond on Si, backed by three Si", "place": "0.6 Å into the Si from interface 1, the upper (001) face of Si under SiO₂", "stack": "HfO₂/SiO₂ on Si(001)", "series": ["XPS lines: the dangling bonds of one stack, in a stack of HfO₂/SiO₂ on Si(001)", "XPS lines: the dangling bond left at site 104 in a stack of HfO₂/SiO₂ on Si(001), and in stacks of the same bonding, by the channel's share of Ge", "XPS lines: the dangling bond left at site 104 in a stack of HfO₂/SiO₂ on Si(001), and in stacks of the same bonding, by the high-κ layer's share of Zr"], "model": "The clean cell has 289 atoms and is 10.9 × 10.9 Å in the plane. It repeats 16 Å of Si, 6 Å of amorphous SiO₂, 10 Å of amorphous HfO₂ and 6 Å of amorphous SiO₂, with no vacuum. The cell is a periodic stack of 16 Å of Si(001), at its own r²SCAN lattice in the plane, and 10 Å of amorphous HfO₂, of about 9.5 g/cm³, with 6 Å of amorphous SiO₂ between them on each side. The channel's two faces have 24 Si–O and 4 Si–H bonds, and 2 Si–Si between their own atoms. The film has just enough oxygen to close every shell. The learned potentials NEP89 and PET-MAD melted the film and cooled it over about 160 ps, with restraints that kept the faces' chosen bonds, the layers and a small dipole, and kept it from crystallising. It was chosen from several such quenches for a clean gap and a weak field in the channel, in r²SCAN. r²SCAN made and undid 24 defects in it, to let it settle, and relaxed its atoms and its period. A real interface has many local structures, and this is only one model.", "method": "XPS binding energies by ΔSCF in VASP 6.6.1, with plane waves to 420 eV and PAW potentials, in the screened hybrid HSE06, the meta-GGA r²SCAN and the GGA PBEsol, each self-consistent. A binding energy is the total energy with one core electron taken from one atom, less the ground state's, with the atoms held. The valence electrons relax about the hole. The hole is spherical and has no spin, and the other core electrons are frozen, so there are no multiplets, spin–orbit splittings, satellites or widths. The structures were relaxed beforehand in our DFT code's HSE06. The runs have the one k-point (¼, ¼, ¼). The electron leaves the cell, and the hole's periodic images are removed by this study's own solution of Komsa and Pasquarello's model, with the layers' calculated optical permittivities. That leaves a lone hole at its nearest interface, with the thick layer on each side going on for ever, and with any layer of under 8.5 Å between them as it is. No layer has free carriers. The defect has the lowest form that a search found near its site, from starts that were built by rule or proposed by learned potentials. It's named as it was built, and its bonds show what it became. Only a few of the added and near atoms have a hole. Most near ones were picked for a bond to an added atom or for the largest change of their potential in our DFT code, so they aren't typical. Each charge has the spin that a search for lower electronic states found in our DFT code, and keeps it with the hole. Of the charges that stayed at the defect, those given are up to three that HSE06 has lowest as the Fermi level crosses the gap of Si, with the one at its top, and the neutral one of a bare O vacancy. None under −4 was tried, and those over +4 only for some impurities and added protons. The defect's own images are removed by that model too, with static permittivities, and its cell is lined up with the clean stack at the far atoms. The PAW files are H, Hf_sv_GW, O and Si_GW. VASP's warning from BRMIX comes once, as a charged cell's run starts from neutral atoms' densities, and is harmless there. Where mixing didn't settle, a run went on by direct minimisation, and any error from FEXCP is that first try's.", "known_errors": "Against measurements, this study's HSE06 values (r²SCAN's at metals) were off on average by 0.32 eV (28.4%) in 55 shifts of atoms at interfaces or defects (with the right sign in 50 of the 51 of 0.3 eV or more), 0.33 eV (12.1%) in 16 shifts between layers (with the right sign in 16 of the 16 of 0.3 eV or more) and 0.42 eV (42% of a typical shift of 1 eV) in 38 lines counted from another element's or from a metal's Fermi level. Our marks are 25% with nine right signs in ten for each of the first two groups, and 0.5 eV for the third. By those, the first misses. Without GeO₂'s values, whose miss led us to change Ge's PAW file, the first group was 0.29 eV (26.6%) off, and the first misses. 49 more measured values have no calculated one. A measured peak's assignment to a bonding is itself often inferred, and some were measured on another shell, as Ga's and Ge's 3d. Of the shifts in the first two groups, Si's 36 were 0.20 eV (10.8%) off; O's 12 were 0.50 eV (32.1%) off. As a test of the frozen core, HSE06's shifts between gas molecules were set against all-electron ΔSCF in PySCF: Si 2p was, on average over 5 shifts, 0.26 eV (12%) too large; O 1s was, on average over 15 shifts, 0.02 eV (1%) off. In r²SCAN, a cell of twice the area moved six shifts in three clean stacks by up to 0.04 eV (4% of a shift of 1 eV), and a 4 × 4 mesh of k-points by up to 0.01. A shift between two layers includes this model's interface dipole. Its error can only be judged from the band offsets, which have the functional's own error too. In our DFT code's HSE06 its barrier for holes from Si into amorphous SiO₂, as a mean over its interfaces, is 0.61 eV (14%) under the median of 4 laboratories' measurements. In our DFT code's HSE06 its barrier for holes from amorphous HfO₂ into amorphous SiO₂, as a mean over its interfaces, is 0.54 eV (53%) under the median of 2 laboratories' measurements. Over this study's defects the size checks average 0.02, 0.03 and 0.07 eV at charges 0, ±1 and ±2 (about 9, 3 and 6% of the initial-state changes), though far-reaching forms have none. At ±3 and ±4, where few have one, the correction for the defect's images averages 0.4 eV (25%). No higher charge has one, so those are the least sure. ", "notes": ["An unpaired electron splits the lines of the atoms that it lies on, and the values are of the mean.", "A hole and its periodic images can pull an empty level under the filled ones, and the lowest state then has electrons in that level, which sudden photoemission need not put there. Where that happened or was likely, or the run didn't settle, the value is instead that of the state which direct minimisation reaches from the ground state's orbitals, with no empty bands, of which VASP warns. That is so in PBEsol for O212 in the clean stack and O142 in the clean stack, and in r²SCAN and PBEsol for O247 in the clean stack.", "No value is given where it wasn't run, as r²SCAN's hole had drawn electrons into an empty level. That is so in HSE06 for Si93 in charge 0.", "No value is given where the hole pulls an empty level under the filled ones, and draws electrons into it, which sudden photoemission need not do. That is so in r²SCAN and PBEsol for Si93 in charge 0.", "No value is given where the far atoms' levels don't move as a lone hole would move them, so that its images can't be removed. That is so in PBEsol for O103 in charge 0."], "conventions": "A shift is positive where the binding energy is higher, and counts from a layer's mean line in the clean stack: Si 2p from that of the Si and O 1s from that of the amorphous SiO₂ between interfaces 1 and 2. A mean line is that of the layer's regular inner atoms, with their mean initial state and the mean screening of up to three of them. A shift's initial-state part is that of the core's Kohn–Sham level in the ground state, and its final-state part is the rest, which comes from how the hole is screened. Each binding energy is calculated as a difference from the same line in a gas, and put on an absolute scale by the measured Si 2p at 107.3 eV in SiH₄ (as given in Ozaki, arXiv:1607.05544, 2016) and O 1s at 539.9 eV in H₂O (as given in Huang, J. Chem. Theory Comput., 20, 7990, 2024). A shift uses no measured value. The valence edge of Si is its bulk's, at the layer's middle in the clean stack, in each functional's own bands, and a crystal's includes spin–orbit coupling. Its distance from this cell's last filled level is our DFT code's, with r²SCAN's for PBEsol. A measurement from the Fermi level is higher by that level's height over the edge. An IAO charge is an atom's charge in our DFT code's intrinsic atomic orbitals, in HSE06, without the hole. Atoms keep their numbers in the clean stack. A depth counts from the plane that divides two layers, which an interface's own atoms can lie on either side of. Interface 1 is the upper (001) face of Si under SiO₂. Interface 2 is the first interface of SiO₂ with HfO₂. Interface 3 is the second interface of SiO₂ with HfO₂. Interface 4 is the lower (001) face of Si under SiO₂. Added atoms follow the last. A change is an atom's binding energy with the defect, less its own in the clean stack. Places in Å count from the defect's centre, with z across the layers. A size check is what a cell of twice the area, relaxed again, would add to a line's initial-state part, going by the potential at that atom in our DFT code's HSE06. The values don't include it.", "mean_lines_of_the_clean_stack": [{"line": "Si 2p", "layer": "Si", "inner_atoms": 64, "of_which_a_hole_counts_in_the_mean": 1, "shift_eV": "the zero", "Si 2p binding energy from the valence edge of Si, eV": {"HSE06": 99.13, "r²SCAN": 99.28, "PBEsol": 99.59}, "standard_deviation_of_their_initial_state_shifts_in_PBEsol_eV": 0.07, "slope_of_the_layer's_initial_state_shifts_along_z_in_PBEsol_eV_per_nm": 0.03, "part of the line that is screening by the other layers, in the continuum model, eV": 0.02}, {"line": "Si 2p", "layer": "amorphous SiO₂ between interfaces 1 and 2", "inner_atoms": 9, "of_which_a_hole_counts_in_the_mean": 3, "shift_eV": {"HSE06": 3.74, "r²SCAN": 3.83, "PBEsol": 3.45}, "Si 2p binding energy from the valence edge of Si, eV": {"HSE06": 102.87, "r²SCAN": 103.11, "PBEsol": 103.04}, "standard_deviation_of_their_initial_state_shifts_in_PBEsol_eV": 0.21, "slope_of_the_layer's_initial_state_shifts_along_z_in_PBEsol_eV_per_nm": -0.34, "part of the line that is screening by the other layers, in the continuum model, eV": -0.54}, {"line": "O 1s", "layer": "amorphous SiO₂ between interfaces 1 and 2", "inner_atoms": 14, "of_which_a_hole_counts_in_the_mean": 3, "shift_eV": "the zero", "O 1s binding energy from the valence edge of Si, eV": {"HSE06": 531.96, "r²SCAN": 532.28, "PBEsol": 532.44}, "standard_deviation_of_their_initial_state_shifts_in_PBEsol_eV": 0.16, "slope_of_the_layer's_initial_state_shifts_along_z_in_PBEsol_eV_per_nm": -0.34, "part of the line that is screening by the other layers, in the continuum model, eV": -0.54}, {"line": "O 1s", "layer": "amorphous HfO₂", "inner_atoms": 27, "of_which_a_hole_counts_in_the_mean": 3, "shift_eV": {"HSE06": -1.33, "r²SCAN": -1.4, "PBEsol": -1.32}, "O 1s binding energy from the valence edge of Si, eV": {"HSE06": 530.63, "r²SCAN": 530.88, "PBEsol": 531.12}, "standard_deviation_of_their_initial_state_shifts_in_PBEsol_eV": 0.23, "slope_of_the_layer's_initial_state_shifts_along_z_in_PBEsol_eV_per_nm": 0.02, "part of the line that is screening by the other layers, in the continuum model, eV": 0.01}, {"line": "Si 2p", "layer": "amorphous SiO₂ between interfaces 3 and 4", "inner_atoms": 8, "of_which_a_hole_counts_in_the_mean": 3, "shift_eV": {"HSE06": 3.92, "r²SCAN": 4.01, "PBEsol": 3.61}, "Si 2p binding energy from the valence edge of Si, eV": {"HSE06": 103.06, "r²SCAN": 103.29, "PBEsol": 103.2}, "standard_deviation_of_their_initial_state_shifts_in_PBEsol_eV": 0.54, "slope_of_the_layer's_initial_state_shifts_along_z_in_PBEsol_eV_per_nm": -0.11, "part of the line that is screening by the other layers, in the continuum model, eV": -0.56}, {"line": "O 1s", "layer": "amorphous SiO₂ between interfaces 3 and 4", "inner_atoms": 16, "of_which_a_hole_counts_in_the_mean": 3, "shift_eV": {"HSE06": 0.06, "r²SCAN": 0.05, "PBEsol": 0.03}, "O 1s binding energy from the valence edge of Si, eV": {"HSE06": 532.02, "r²SCAN": 532.33, "PBEsol": 532.47}, "standard_deviation_of_their_initial_state_shifts_in_PBEsol_eV": 0.33, "slope_of_the_layer's_initial_state_shifts_along_z_in_PBEsol_eV_per_nm": -0.11, "part of the line that is screening by the other layers, in the continuum model, eV": -0.53}], "the_same_atoms_in_the_clean_stack": [{"atom": "Si93", "place": "0.5 Å into the Si from interface 1", "bonds_angstrom": {"H104": 1.491, "Si82": 2.368, "Si87": 2.377, "Si92": 2.434}, "iao_charge": 0.07, "Si 2p shift, eV": {"HSE06": 0.25, "r²SCAN": 0.26, "PBEsol": 0.2}, "parts_of_PBEsol's_shift_eV": {"initial_state": -0.01, "final_state": 0.21}}, {"atom": "O103", "place": "1.0 Å into the amorphous SiO₂ from interface 1", "bonds_angstrom": {"Si275": 1.635, "Si92": 1.669}, "bond_angles_degrees": [141], "iao_charge": -0.9, "O 1s shift, eV": {"HSE06": -0.65, "r²SCAN": -0.66, "PBEsol": -0.65}, "parts_of_PBEsol's_shift_eV": {"initial_state": 0.08, "final_state": -0.73}}], "with_the_defect": [{"charge": "0", "net_spin_moment_mu_B": 1, "hirshfeld_spins_in_dft's_HSE06": {"Si93": 0.59}, "Fermi levels at which our DFT code's HSE06 has it lowest of the charges that stayed at the defect, in eV over the valence edge of Si where that layer comes nearest, in a gap of 1.13 eV": [0.0, 0.81], "place": "0.6 Å into the Si from interface 1", "atoms_with_a_hole": [{"atom": "Si93", "which": "0.0 Å from the defect's centre", "place": "0.6 Å into the Si from interface 1", "bonds_angstrom": {"Si82": 2.348, "Si87": 2.359, "Si92": 2.415}, "bond_angles_degrees": [106, 111, 112], "iao_charge": -0.04, "size_check_eV": 0.0}, {"atom": "O103", "which": "3.4 Å from the defect's centre", "place": "1.0 Å into the amorphous SiO₂ from interface 1", "bonds_angstrom": {"Si275": 1.635, "Si92": 1.667}, "bond_angles_degrees": [141], "iao_charge": -0.9, "O 1s shift, eV": {"HSE06": -0.66, "r²SCAN": -0.68}, "change_eV": {"HSE06": -0.01, "r²SCAN": -0.02}, "size_check_eV": 0.0}], "near_atoms_angstrom": {"Si93": [0.0, 0.0, 0.0], "Si82": [-0.79, 1.84, -1.22], "Si87": [1.95, -0.88, -0.99], "Si92": [-1.81, -1.6, 0.06], "Si79": [0.6, -2.18, -2.5], "O103": [-2.58, -1.7, 1.54], "Si74": [-2.11, 0.61, -2.74], "Si84": [-0.82, -3.45, -1.09], "Si83": [-3.42, -0.76, -1.4], "Si90": [-2.45, 3.05, -0.08], "O98": [-3.51, 1.92, 0.45], "Si96": [3.17, -2.52, 0.32], "Si68": [-0.72, -0.83, -3.93], "Si78": [3.26, 0.49, -2.45], "Si77": [0.6, 3.26, -2.49], "O99": [1.98, -3.59, 0.62], "O105": [3.09, 2.72, 1.37]}, "PBEsol's initial-state changes of the near atoms' lines, with no hole, eV": {"Si93 2p": 0.18, "Si82 2p": 0.04, "Si87 2p": 0.05, "Si92 2p": 0.01, "Si79 2p": 0.05, "O103 1s": 0.0, "Si74 2p": 0.03, "Si84 2p": 0.01, "Si83 2p": 0.0, "Si90 2p": 0.02, "O98 1s": 0.01, "Si96 2p": 0.0, "Si68 2p": 0.0, "Si78 2p": 0.01, "Si77 2p": 0.01, "O99 1s": 0.0, "O105 1s": -0.01}}, {"charge": "−1", "net_spin_moment_mu_B": 0, "Fermi levels at which our DFT code's HSE06 has it lowest of the charges that stayed at the defect, in eV over the valence edge of Si where that layer comes nearest, in a gap of 1.13 eV": [0.82, 1.13], "place": "0.2 Å into the Si from interface 1", "atoms_with_a_hole": [{"atom": "Si93", "which": "0.0 Å from the defect's centre", "place": "0.2 Å into the Si from interface 1", "bonds_angstrom": {"Si82": 2.392, "Si87": 2.404, "Si92": 2.436}, "bond_angles_degrees": [97, 100, 102], "iao_charge": -0.32, "Si 2p shift, eV": {"HSE06": -1.24, "r²SCAN": -1.21, "PBEsol": -1.04}, "parts_of_PBEsol's_shift_eV": {"initial_state": -1.0, "final_state": -0.04}, "change_eV": {"HSE06": -1.5, "r²SCAN": -1.47, "PBEsol": -1.24}, "parts_of_PBEsol's_change_eV": {"initial_state": -0.99, "final_state": -0.25}, "size_check_eV": 0.01}, {"atom": "O103", "which": "3.4 Å from the defect's centre", "place": "1.0 Å into the amorphous SiO₂ from interface 1", "bonds_angstrom": {"Si275": 1.622, "Si92": 1.692}, "bond_angles_degrees": [140], "iao_charge": -0.91, "O 1s shift, eV": {"HSE06": -1.2, "r²SCAN": -1.19, "PBEsol": -1.09}, "parts_of_PBEsol's_shift_eV": {"initial_state": -0.37, "final_state": -0.72}, "change_eV": {"HSE06": -0.55, "r²SCAN": -0.53, "PBEsol": -0.45}, "parts_of_PBEsol's_change_eV": {"initial_state": -0.45, "final_state": 0.0}, "size_check_eV": -0.01}], "near_atoms_angstrom": {"Si93": [0.0, 0.0, 0.0], "Si82": [-0.84, 1.63, -1.53], "Si87": [1.76, -0.96, -1.33], "Si92": [-1.8, -1.62, -0.3], "O103": [-2.67, -1.81, 1.13], "Si79": [0.53, -2.29, -2.88], "Si74": [-2.18, 0.51, -3.11], "Si90": [-2.51, 2.91, -0.49], "Si84": [-0.91, -3.53, -1.47], "Si83": [-3.47, -0.88, -1.78], "Si96": [3.06, -2.6, -0.09], "O98": [-3.6, 1.82, 0.05], "O105": [3.02, 2.62, 0.98], "O99": [1.91, -3.72, 0.22], "Si78": [3.14, 0.34, -2.81], "Si77": [0.49, 3.1, -2.85], "O101": [-2.12, 3.75, 0.86]}, "PBEsol's initial-state changes of the near atoms' lines, with no hole, eV": {"Si93 2p": -0.99, "Si82 2p": -0.42, "Si87 2p": -0.44, "Si92 2p": -0.54, "O103 1s": -0.45, "Si79 2p": -0.37, "Si74 2p": -0.37, "Si90 2p": -0.32, "Si84 2p": -0.35, "Si83 2p": -0.34, "Si96 2p": -0.32, "O98 1s": -0.3, "O105 1s": -0.17, "O99 1s": -0.3, "Si78 2p": -0.28, "Si77 2p": -0.27, "O101 1s": -0.21}}], "agreement_of_the_functionals_on_the_changes": {"margin": 0.1, "all methods": {"on_each_atom's_sign": {"agree": 2, "disagree": 0, "too_close_to_tell": 1}, "on_each_pair's_order": {"agree": 3, "disagree": 0}}, "r²SCAN against HSE06": {"on_each_atom's_sign": {"agree": 2, "disagree": 0, "too_close_to_tell": 1}, "on_each_pair's_order": {"agree": 3, "disagree": 0}, "mean_difference": 0.0133, "mean_absolute_difference_as_percent_of_the_mean_size": 2.9, "mean_absolute_difference_in_changes_between_atoms_as_percent_of_their_mean_size": 2.7}, "PBEsol against HSE06": {"on_each_atom's_sign": {"agree": 2, "disagree": 0}, "on_each_pair's_order": {"agree": 1, "disagree": 0}, "mean_difference": 0.18, "mean_absolute_difference_as_percent_of_the_mean_size": 17.6, "mean_absolute_difference_in_changes_between_atoms_as_percent_of_their_mean_size": 16.8}}, "median minutes for one hole on 32 CPUs, with each functional starting from the last one's orbitals": {"PBEsol": 8.9, "r²SCAN": 10.0, "HSE06": 67.1}, "run_times": ["single points of the ground state in VASP, in PBEsol, then r²SCAN, then HSE06, 3 runs (288 to 289 atoms): 4,822 to 10,980 s each on 32 vCPUs (AMD EPYC).", "single points with a core hole in VASP, in PBEsol, then r²SCAN, then HSE06, 21 runs (288 to 289 atoms): 3,209 to 15,198 s each on 32 vCPUs (AMD EPYC, Intel Xeon).", "single points with a core hole and no empty bands in VASP, from PBEsol's ground state, in PBEsol, 2 runs (289 atoms): 445 to 463 s each on 32 vCPUs (AMD EPYC).", "single points with a core hole and no empty bands in VASP, from PBEsol's ground state, in PBEsol, then r²SCAN (289 atoms): 1,082 s on 32 vCPUs (AMD EPYC).", "single points with a core hole in VASP, in PBEsol, then r²SCAN (288 atoms): 3,288 s on 32 vCPUs (AMD EPYC)."]}